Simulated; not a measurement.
{"material": "amorphous In₈₅W₁₀Al₅ oxide", "family": "amorphous oxide semiconductors", "design": {"base": "In", "second": "W", "second_percent": 10, "third": "Al", "third_percent": 5, "fourth": null, "fourth_percent": 0}, "nominal_atomic_percent": {"Al": 1.89, "In": 32.08, "O": 62.26, "W": 3.77}, "method": "One cell of this glass, which learned potentials quenched from the melt and DFT then relaxed. One cell's values scatter about the glass's. Springs kept the hot anions from pairing. So fast a quench leaves more disorder than a real glass has, and the composition may really crystallise or unmix. VASP then calculated the cells in r²SCAN+rVV10 at one k-point, without spin. A cell counts as relaxed if no force is over 0.15 eV/Å. A learned potential proposes how the ions follow a strain or a field, and directions in which it slides are pinned. That can leave one cell's modulus a fifth too high. The moduli are Voigt's averages, an upper bound. Neighbours are counted within 1.32 times the cation's usual distance to its three nearest anions, and their means are over the cations. The mean bond length averages each kind of bond's median. The formation energy is from the elements' crystals and molecules, whose runs had their own cutoff and k-meshes, with no correction. The electrons' responses are plain r²SCAN's. ε∞ is from our DFT code, by perturbation theory on a 3×3×3 mesh, with the cells as VASP had relaxed them. The ions' part of κ is VASP's, with Born charges from a finite field at one k-point. The spectrum is VASP's, of independent electrons on a 3×3×3 mesh, with the empty bands raised by HSE06's shift. Tauc's line is fitted where α is 30,000 to 200,000 per cm, and no gap is given where it ends well below the cells' lowest transitions. The index is at 633 nm, from our DFT code's ε∞, with that spectrum's dispersion.", "check_against_measurements": {"summary": "Against measurements on dense films and bulk glasses of oxides and oxynitrides, this method's mean error, and its root-mean-square error in a change, were: density 1% low and 5% (45 cases); Young's modulus 18% low and 21% (29 cases); index 1% high and 3% (34 cases); dielectric constant κ 3% low and 37% (76 cases); Tauc gap 13% low and 23% (31 cases, and 1 with no value). Over amorphous materials of all sorts, they were 1% high and 2% for 50 bond lengths, and 1% high and 13% for 53 coordination numbers. No formation energy or thermal conductivity was compared. Those cases had ε∞ from VASP's finite field at one k-point, so the index and κ with our DFT code's ε∞ haven't been compared with measurements.", "properties": {"density": {"bar": "met", "least_change_taken_as_resolved": "12%"}, "Young's modulus": {"bar": "missed, with an error in a change of 21% (23% among films), against a bar of 11% and 64% for predicting no change", "least_change_taken_as_resolved": "26%"}, "refractive index": {"bar": "missed, with an error in a change of 4.1% among films, against a bar of 3.5% and 19% for predicting no change", "least_change_taken_as_resolved": "7%"}, "dielectric constant κ": {"bar": "missed, with an error in a change of 37% (45% among films), against a bar of 15% and 90% for predicting no change", "least_change_taken_as_resolved": "57%"}, "mean bond length": {"bar": "missed, with an error in a change of 2.7% among films, against a bar of 2% and 22% for predicting no change", "least_change_taken_as_resolved": "4%"}, "mean coordination number": {"bar": "missed, with an error in a change of 13% (15% among films), against a bar of 10% and 69% for predicting no change", "least_change_taken_as_resolved": "17%"}}}, "atoms_in_the_cell": {"Al": 2, "In": 32, "O": 63, "W": 4}, "density_g_per_cm3": 6.859, "youngs_modulus_gpa": 110.112, "mean_coordination": 5.579, "mean_bond_length_angstrom": 2.118, "formation_energy_ev_per_atom": -1.935, "static_dielectric_constant": 17.77, "refractive_index": 2.148, "tauc_gap_ev": 2.899, "bulk_modulus_gpa": 102.403, "shear_modulus_gpa": 41.684, "electronic_dielectric_constant": 4.373, "hse06_gap_between_levels_at_gamma_ev": 2.371, "failures": [], "structure_from_the_learned_potential": {"cubic_cell_side_angstrom": 11.024, "positions_angstrom": {"Al": [[10.683, 1.75, 1.959], [8.969, 9.403, 3.901]], "In": [[4.945, 2.598, 5.156], [5.588, 8.766, 8.048], [7.717, 4.206, 4.92], [4.446, 2.96, 10.15], [9.934, 6.871, 6.747], [0.093, 4.923, 1.233], [9.703, 1.517, 5.022], [0.022, 8.241, 1.407], [1.517, 3.577, 7.382], [7.365, 2.134, 7.99], [4.704, 6.327, 4.334], [6.089, 0.17, 10.344], [9.213, 11.016, 10.883], [8.21, 8.058, 9.919], [7.687, 3.02, 0.473], [1.915, 1.565, 4.639], [7.863, 6.395, 2.103], [3.029, 7.627, 1.785], [1.282, 2.265, 10.547], [6.135, 9.177, 2.003], [2.933, 9.83, 10.396], [8.481, 9.927, 7.12], [0.941, 9.366, 4.585], [3.466, 4.097, 2.396], [4.065, 0.758, 1.73], [5.581, 6.144, 10.894], [2.44, 5.795, 10.18], [6.4, 5.376, 7.691], [3.76, 0.973, 7.728], [4.692, 10.009, 4.942], [7.237, 7.497, 5.296], [7.265, 1.04, 2.845]], "O": [[9.621, 3.801, 10.976], [5.464, 10.964, 3.152], [5.484, 1.673, 8.821], [6.959, 4.878, 0.916], [4.723, 8.367, 3.574], [5.623, 1.984, 0.683], [11.01, 2.292, 8.71], [8.742, 1.001, 6.936], [6.88, 7.645, 0.676], [10.984, 0.784, 0.497], [3.345, 2.09, 3.135], [1.297, 6.61, 0.716], [0.449, 1.965, 6.291], [10.507, 9.371, 3.119], [8.371, 3.926, 8.568], [6.458, 7.11, 9.0], [5.373, 4.667, 9.388], [10.839, 10.584, 6.188], [1.565, 7.651, 3.42], [0.753, 4.485, 10.047], [3.254, 4.162, 0.332], [9.596, 8.982, 0.131], [6.519, 9.295, 6.231], [7.684, 8.4, 3.236], [1.756, 0.146, 8.184], [9.091, 8.581, 5.472], [3.754, 8.692, 6.824], [0.831, 8.044, 6.489], [8.9, 1.996, 1.895], [9.169, 8.215, 8.074], [2.585, 10.563, 4.727], [0.194, 1.181, 3.545], [10.629, 6.344, 4.792], [1.57, 5.04, 2.94], [4.159, 4.357, 4.342], [4.332, 6.07, 2.183], [2.956, 0.992, 10.967], [6.585, 2.691, 3.868], [3.055, 2.378, 6.227], [4.725, 10.029, 0.648], [8.453, 0.015, 4.21], [5.071, 0.665, 6.09], [8.125, 5.856, 6.409], [0.797, 3.021, 1.484], [6.436, 3.504, 6.575], [2.734, 6.687, 5.45], [9.372, 6.179, 9.804], [5.506, 6.66, 6.266], [2.718, 2.72, 8.888], [4.388, 10.269, 8.951], [2.04, 8.421, 8.902], [7.906, 1.497, 10.026], [2.611, 5.949, 8.039], [10.072, 10.754, 8.86], [1.385, 4.471, 5.535], [9.875, 6.425, 1.873], [9.514, 3.46, 4.556], [10.85, 5.087, 7.729], [3.832, 7.283, 10.71], [7.212, 9.867, 9.075], [1.937, 9.266, 1.09], [7.405, 10.726, 1.084], [6.912, 5.88, 3.892]], "W": [[9.899, 4.602, 9.292], [0.105, 0.615, 7.716], [2.388, 7.641, 7.344], [1.301, 5.915, 4.496]]}}, "structure_relaxed_by_dft": {"cubic_cell_side_angstrom": 10.983, "positions_angstrom": {"Al": [[10.647, 1.727, 1.96], [8.928, 9.375, 3.89]], "In": [[4.94, 2.582, 5.133], [5.561, 8.701, 8.013], [7.7, 4.186, 4.909], [4.406, 2.931, 10.121], [9.916, 6.82, 6.724], [0.092, 4.919, 1.207], [9.669, 1.527, 5.02], [0.023, 8.236, 1.386], [1.592, 3.67, 7.312], [7.305, 2.112, 7.958], [4.704, 6.303, 4.323], [6.048, 0.149, 10.308], [9.168, 10.981, 10.842], [8.176, 7.999, 9.888], [7.638, 3.01, 0.471], [1.9, 1.63, 4.64], [7.844, 6.38, 2.123], [3.036, 7.625, 1.784], [1.277, 2.258, 10.512], [6.103, 9.135, 1.996], [2.902, 9.763, 10.327], [8.466, 9.893, 7.106], [0.92, 9.398, 4.578], [3.481, 4.083, 2.371], [4.021, 0.734, 1.734], [5.539, 6.097, 10.913], [2.423, 5.819, 10.119], [6.4, 5.335, 7.696], [3.725, 0.961, 7.698], [4.667, 9.975, 4.941], [7.222, 7.469, 5.305], [7.222, 1.029, 2.825]], "O": [[9.571, 3.777, 10.939], [5.427, 10.917, 3.153], [5.436, 1.649, 8.799], [6.939, 4.852, 0.97], [4.673, 8.331, 3.56], [5.591, 1.972, 0.719], [10.872, 2.291, 8.746], [8.725, 1.022, 6.923], [6.859, 7.607, 0.685], [10.958, 0.769, 0.493], [3.326, 2.09, 3.125], [1.291, 6.63, 0.696], [0.45, 2.019, 6.317], [10.461, 9.35, 3.094], [8.328, 3.897, 8.512], [6.425, 7.06, 8.991], [5.431, 4.597, 9.413], [10.797, 10.586, 6.175], [1.583, 7.654, 3.445], [0.756, 4.473, 10.014], [3.24, 4.181, 0.318], [9.559, 8.951, 0.114], [6.506, 9.266, 6.212], [7.64, 8.37, 3.244], [1.72, 0.175, 8.219], [9.085, 8.551, 5.452], [3.73, 8.684, 6.758], [0.83, 7.996, 6.431], [8.869, 1.953, 1.868], [9.124, 8.158, 8.039], [2.578, 10.579, 4.734], [0.2, 1.16, 3.55], [10.558, 6.28, 4.741], [1.592, 5.078, 2.856], [4.163, 4.342, 4.314], [4.358, 6.06, 2.136], [2.966, 1.005, 10.903], [6.573, 2.686, 3.847], [3.078, 2.403, 6.213], [4.683, 9.97, 0.645], [8.411, 0.024, 4.208], [5.078, 0.664, 6.093], [8.101, 5.813, 6.395], [0.791, 3.01, 1.494], [6.397, 3.484, 6.551], [2.737, 6.611, 5.447], [9.361, 6.129, 9.726], [5.478, 6.64, 6.289], [2.683, 2.735, 8.846], [4.362, 10.212, 8.903], [2.051, 8.307, 8.845], [7.856, 1.491, 9.986], [2.609, 5.852, 7.978], [9.992, 10.687, 8.821], [1.404, 4.4, 5.389], [9.847, 6.422, 1.867], [9.489, 3.453, 4.475], [10.829, 5.03, 7.663], [3.83, 7.294, 10.652], [7.177, 9.813, 9.043], [1.93, 9.274, 1.1], [7.37, 10.664, 1.083], [6.881, 5.86, 3.901]], "W": [[9.88, 4.53, 9.241], [0.068, 0.666, 7.725], [2.401, 7.565, 7.249], [1.283, 5.912, 4.424]]}}, "run_times": ["r²SCAN response to a field in our DFT code, 4 runs (97 to 101 atoms): 30 to 32 s each on one H100."]}